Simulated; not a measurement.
{"material": "Dy on AlGaSb₂(001)", "family": "semiconductors under one contact", "design": {"semiconductor": "AlGaSb2", "face": "(001)", "contact": "Dy"}, "name": "Dy on AlGaSb₂(001)", "semiconductor": "AlGaSb2", "semiconductor_face": "(001)", "contact": "Dy", "contact_structure": "hcp", "contact_space_group": "P6_3/mmc", "spin": "none, so any magnetic order is left out", "terminating_element": null, "segregated_element": null, "method": "Periodic cells of alternating semiconductor and contact, each with two interfaces and its own orientation of the contact, which takes the strain. The learned potential PET-MAD chose each cell's endings and arrangement. Our DFT code then relaxed all but the semiconductor's middle in r²SCAN (PAW, 480 eV). A barrier joins r²SCAN's Fermi level to the bulk's HSE06 band edges through the electrostatic potential in that middle, with spin–orbit coupling in the valence edge. It and the interface energy are means of the cell's two interfaces. The interface energy is against the bulk semiconductor and the strained contact, whose strain energy is the learned potential's, at the chemical potentials given, which are in the middle of any range that is left free, and against the pure element for any added atoms. That with no reservoir has each cell at the potentials that favour it least, of those that the two crystals allow with the difference between the two mixed elements held as given. A relaxation has settled once its forces are under 0.12 eV/Å and the next step promises under 0.03 eV, or once they are under 0.35 eV/Å and two steps have gained under 0.03 eV.", "check_against_measurements": {"summary": "The calculated electron barriers were compared with 84 published values, for cleanly laid metals and a few silicides on 16 semiconductors, and their difference between two semiconductors under one contact was 0.42 eV off (root mean square), or 0.38 eV without two partly finished cases. Diamond, SiC, GaN and ZnO were then set aside, as their barriers had been 0.6 to 1.2 eV off in separate checks of changing the contact, and on the other eleven it was 0.30 eV off, against 0.58 eV for predicting none, with barriers that were 0.16 eV too low on average, and nearly 0.4 eV on ZnS, ZnTe and CdTe. The difference between two contacts on one III–V crystal was worse than predicting none, and so was that between two nitrides or other such compounds on Si or Ge. On Ge, counting a later comparison, six of the seven contacts that were calculated under 0.35 eV measure 0.49 to 0.60. The ordered alloys, InAs, GaSb, AlSb, AlP, BP, BAs, BeTe, CdSe, the polar faces of CdS, compound contacts on any of these but Si and Ge, hole barriers, interface energies and the effect of changing the face are unchecked.", "properties": {"electron barrier": {"bar": "missed, with an error in a change of 0.42 eV, against a bar of 0.40 and 1.50 for predicting no change, once two partly finished cases are counted", "least_change_taken_as_resolved": "0.45 eV"}}, "failed": {"a barrier's change between two contacts on one III–V crystal": "an error in a change of 0.22 eV, against a bar of 0.40 and 0.17 for predicting no change", "a barrier's change between two nitrides or other such compounds on Si or Ge": "an error in a change of 0.36 eV, against a bar of 0.40 and 0.26 for predicting no change"}}, "known_limit": "Where our DFT code holds a lanthanide's 4f shell in the core, it uses pslibrary's PAW files with an added f projector. That projector was set by agreement with VASP, so a repeat in VASP isn't wholly independent.", "notes": ["the 4f electrons of Dy are held in the core, as for a trivalent atom", "every interface is clean and at 0 K; the search lets the outer 3 to 4 Å of each crystal mix, which for a reactive metal can take up most or all of the contact, as that may be only 11 Å thick", "the search is short and can miss the lowest arrangement, and the barriers have no image lowering or band bending", "the k-mesh is shifted to leave out the zone's centre, so states at a band's very edge aren't sampled; a negative barrier means that the Fermi level lies in the band, and its size is rough", "VASP supplied the band edges' small steps from the k-mesh to the true extrema, and the spin–orbit shift", "the learned potential was given Y in place of Dy", "the two mixed elements' chemical potentials differ as the energies of formation of AlSb and GaSb do, or as nearly as the contact allows", "AlGaSb₂ is an ordered crystal, which stands for the alloy with equal parts", "a parent compound's calculated gap is 0.2 to 0.4 eV too narrow, so this crystal's is probably narrower than the real alloy's"], "caution": "Some of these results are doubtful; see the notes after them.", "electron_barrier_eV": -0.01, "hole_barrier_eV": 0.85, "hse06_band_gap_eV": 0.85, "interface_energy_J_per_m2": -2.56, "interface_energy_with_no_reservoir_J_per_m2": -2.4, "values_are": "means over the cells", "cells_without_a_result": 0, "barrier_standard_error_eV": 0.14, "barrier_standard_error_is": "from the 0.14 eV by which such a contact's cells usually scatter", "chemical_potentials_against_the_elements_eV": {"Al": -0.3, "Ga": -0.23, "Sb": -0.23, "Dy": 0.0}, "cells": [{"contact_face": "(0001)", "contact_strains_percent": [1.8, -2.0], "area_angstrom2": 57.0, "formula": "Al11Dy29Ga12Sb28", "electron_barrier_eV": -0.01, "hole_barrier_eV": 0.85, "interface_energy_J_per_m2": -2.56, "depth_of_the_deepest_atom_whose_bonding_differs_from_the_bulks_angstrom": 4.6, "k_mesh": [4, 4, 1], "largest_force_eV_per_angstrom": 0.072, "relaxation_settled": true, "thickest_mixed_layer_angstrom": 6.0, "contact_atoms": 29, "contact_atoms_over_3.6_angstrom_from_the_semiconductors": 7, "structure_from_the_learned_potential": {"lattice_angstrom": [[4.358, 4.358, 0.0], [-8.716, 4.358, 0.0], [-1.32, -0.145, 41.448]], "species": ["Dy", "Dy", "Dy", "Dy", "Dy", "Sb", "Sb", "Sb", "Dy", "Dy", "Dy", "Al", "Al", "Dy", "Sb", "Sb", "Sb", "Ga", "Ga", "Ga", "Sb", "Sb", "Sb", "Al", "Al", "Al", "Sb", "Sb", "Sb", "Ga", "Ga", "Ga", "Sb", "Sb", "Sb", "Al", "Al", "Al", "Sb", "Sb", "Sb", "Ga", "Ga", "Ga", "Sb", "Sb", "Sb", "Al", "Al", "Al", "Sb", "Sb", "Sb", "Ga", "Ga", "Ga", "Dy", "Dy", "Dy", "Dy", "Dy", "Dy", "Sb", "Sb", "Sb", "Dy", "Dy", "Dy", "Dy", "Sb", "Dy", "Dy", "Dy", "Dy", "Dy", "Dy", "Dy", "Dy", "Dy", "Dy"], "cartesian_positions_angstrom": [[-1.083, 1.25, -15.744], [-2.736, 7.195, -15.667], [-3.869, 3.969, -15.603], [-6.374, 6.514, -15.603], [-0.141, 4.672, -15.573], [-2.096, 4.67, -13.172], [-6.403, 4.523, -13.133], [2.131, 4.428, -13.069], [-0.029, 2.281, -12.449], [-4.322, 6.757, -12.461], [-4.224, 2.381, -12.35], [-2.217, 5.588, -10.442], [-2.062, 3.127, -10.233], [2.201, 4.455, -9.931], [0.266, 2.078, -9.314], [-4.498, 6.512, -9.363], [-0.057, 6.571, -9.164], [-4.379, 4.443, -7.678], [0.069, -0.095, -7.685], [-0.053, 4.282, -7.704], [-6.537, 4.358, -6.152], [2.179, 4.358, -6.152], [-2.179, 4.358, -6.152], [-2.179, 6.537, -4.608], [-6.537, 6.537, -4.608], [-2.179, 2.179, -4.608], [-4.358, 2.179, -3.064], [-4.358, 6.537, -3.064], [0.0, 2.179, -3.064], [-4.358, 4.358, -1.532], [0.0, 0.0, -1.532], [0.0, 4.358, -1.532], [-6.537, 4.358, 0.0], [2.179, 4.358, 0.0], [-2.179, 4.358, 0.0], [-2.179, 6.537, 1.544], [-6.537, 6.537, 1.544], [-2.179, 2.179, 1.544], [-4.358, 2.179, 3.088], [-4.358, 6.537, 3.088], [0.0, 2.179, 3.088], [-4.358, 4.358, 4.62], [0.0, 0.0, 4.62], [0.0, 4.358, 4.62], [-6.537, 4.358, 6.152], [2.179, 4.358, 6.152], [-2.179, 4.358, 6.152], [-2.183, 6.538, 7.665], [-6.528, 6.536, 7.662], [-2.192, 2.182, 7.656], [-0.009, 2.154, 9.22], [-4.364, 2.2, 9.253], [-4.354, 6.482, 9.262], [-0.027, 4.342, 11.072], [-4.365, 8.689, 11.078], [-4.364, 4.381, 11.219], [-2.196, 2.149, 11.492], [2.154, 2.162, 11.494], [-2.165, 6.564, 11.526], [-0.048, 4.311, 13.905], [4.304, 4.32, 13.911], [-4.232, 4.504, 14.158], [-2.035, 6.689, 14.618], [-2.264, 2.081, 14.593], [2.067, 2.116, 14.598], [-0.012, 6.263, 17.102], [-6.815, 4.377, 17.105], [-0.639, 2.573, 17.134], [2.552, 3.744, 17.14], [-3.662, 5.043, 17.576], [1.94, 5.461, 20.05], [1.077, 1.968, 20.032], [-5.001, 3.736, 20.179], [-1.557, 4.629, 19.948], [-4.112, 7.169, 19.94], [-0.928, 2.61, 22.88], [2.576, 3.426, 22.91], [-3.513, 5.174, 22.911], [-0.082, 6.063, 22.971], [-7.081, 4.342, 22.931]]}, "structure_relaxed_in_r2scan": {"lattice_angstrom": [[4.358, 4.358, 0.0], [-8.716, 4.358, 0.0], [-1.295, -0.144, 41.297]], "species": ["Dy", "Dy", "Dy", "Dy", "Dy", "Sb", "Sb", "Sb", "Dy", "Dy", "Dy", "Al", "Al", "Dy", "Sb", "Sb", "Sb", "Ga", "Ga", "Ga", "Sb", "Sb", "Sb", "Al", "Al", "Al", "Sb", "Sb", "Sb", "Ga", "Ga", "Ga", "Sb", "Sb", "Sb", "Al", "Al", "Al", "Sb", "Sb", "Sb", "Ga", "Ga", "Ga", "Sb", "Sb", "Sb", "Al", "Al", "Al", "Sb", "Sb", "Sb", "Ga", "Ga", "Ga", "Dy", "Dy", "Dy", "Dy", "Dy", "Dy", "Sb", "Sb", "Sb", "Dy", "Dy", "Dy", "Dy", "Sb", "Dy", "Dy", "Dy", "Dy", "Dy", "Dy", "Dy", "Dy", "Dy", "Dy"], "cartesian_positions_angstrom": [[-1.079, 1.267, -15.74], [-2.72, 7.206, -15.621], [-3.877, 3.977, -15.576], [-6.356, 6.515, -15.577], [-0.137, 4.668, -15.58], [-2.069, 4.61, -13.212], [-6.375, 4.516, -13.068], [2.128, 4.388, -13.097], [-0.036, 2.232, -12.465], [-4.285, 6.752, -12.487], [-4.235, 2.343, -12.374], [-2.188, 5.626, -10.483], [-2.094, 3.148, -10.352], [2.21, 4.436, -9.959], [0.206, 2.124, -9.353], [-4.468, 6.532, -9.374], [-0.018, 6.543, -9.16], [-4.37, 4.45, -7.695], [0.051, -0.062, -7.697], [-0.033, 4.256, -7.667], [-6.537, 4.358, -6.152], [2.179, 4.358, -6.152], [-2.179, 4.358, -6.152], [-2.179, 6.537, -4.608], [-6.537, 6.537, -4.608], [-2.179, 2.179, -4.608], [-4.358, 2.179, -3.064], [-4.358, 6.537, -3.064], [0.0, 2.179, -3.064], [-4.358, 4.358, -1.532], [0.0, 0.0, -1.532], [0.0, 4.358, -1.532], [-6.537, 4.358, 0.0], [2.179, 4.358, 0.0], [-2.179, 4.358, 0.0], [-2.179, 6.537, 1.544], [-6.537, 6.537, 1.544], [-2.179, 2.179, 1.544], [-4.358, 2.179, 3.088], [-4.358, 6.537, 3.088], [0.0, 2.179, 3.088], [-4.358, 4.358, 4.62], [0.0, 0.0, 4.62], [0.0, 4.358, 4.62], [-6.537, 4.358, 6.152], [2.179, 4.358, 6.152], [-2.179, 4.358, 6.152], [-2.176, 6.538, 7.689], [-6.528, 6.532, 7.681], [-2.19, 2.181, 7.675], [-0.006, 2.17, 9.226], [-4.353, 2.214, 9.26], [-4.355, 6.5, 9.272], [-0.032, 4.345, 11.12], [-4.362, 8.695, 11.105], [-4.37, 4.401, 11.301], [-2.196, 2.143, 11.523], [2.141, 2.164, 11.539], [-2.154, 6.585, 11.549], [-0.077, 4.32, 13.922], [4.293, 4.312, 13.923], [-4.217, 4.567, 14.23], [-2.012, 6.719, 14.603], [-2.272, 2.067, 14.604], [2.022, 2.123, 14.635], [-0.006, 6.277, 17.107], [-6.859, 4.3, 17.117], [-0.615, 2.496, 17.116], [2.503, 3.736, 17.147], [-3.688, 5.1, 17.518], [1.924, 5.44, 20.038], [1.046, 1.942, 20.016], [-4.975, 3.755, 20.124], [-1.56, 4.635, 19.862], [-4.095, 7.154, 19.919], [-0.925, 2.618, 22.757], [2.585, 3.398, 22.799], [-3.505, 5.151, 22.833], [-0.082, 6.046, 22.882], [-7.11, 4.336, 22.888]]}}], "notes_on_the_results": {"notes": ["in cell 1 the two interfaces together are rich in the semiconductor's anions, as the search could choose among a face's endings and add atoms; a real contact with fewer to draw on could have another barrier", "at electron barriers under 0.15 eV the Fermi level is inside r²SCAN's own conduction band, whose electrons may hold the barrier up", "in its cell the two crystals have mixed, so the interface isn't abrupt: the barrier there is that of the mixed layer found, and not of the contact's own crystal and face, and the interface energy includes the heat of that reaction, as far as this thin cell and short search let it go", "the search could add or remove atoms at the chemical potentials given, as if from a reservoir, and the interface energy includes what that gained; had the two crystals been their only source, with pure elements left over or the alloy's proportions shifted, the same cells would give −2.40 J/m², or less if those elements reacted in turn", "along (001) this ordered alloy is a stack of pure planes, and the search tried only three of each face's four endings, so which parent compound's layer meets the contact, and a surplus of up to a plane, may come from that limit or from only a slight preference"]}, "run_times": ["structure search with the learned potential PET-MAD (80 atoms): 357 s on 16 vCPUs (AMD EPYC).", "r²SCAN relaxation in our DFT code (80 atoms): 68 s on 16 vCPUs (AMD EPYC).", "r²SCAN single point in our DFT code (80 atoms): 349 s on 16 vCPUs (AMD EPYC)."]}